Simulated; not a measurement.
{"material": "amorphous SiO₂/largely crystalline HfO₂ with an oxide layer of 75% Sr and 25% Nb", "family": "dipole layers between amorphous silica and largely crystalline hafnia", "design": {"dopant": "Nb", "codopant": "Sr", "share": 75}, "added_cations_1e14_per_cm2": {"Nb": 1.81, "Sr": 5.44}, "method": "Learned potentials made this structure. NEP89 quenched the two films, and PET-MAD relaxed them, and then, with every mass set to 25 u, melted the middle of the stack at 5000 K, held it at 3200 K for 4.5 ps, cooled it to 1400 K in 9 ps and then to 100 K, and relaxed it. r²SCAN at 500 eV (PAW, Γ point, dipole correction) then relaxed it for up to 12 steps, towards 0.12 eV/Å. Atoms tagged 0 stayed where the potentials put them, and those tagged 2 moved as one body. The undoped stacks' and crystalline oxides' values were calculated beforehand in the DFT code, with the same PAW files. A threshold shift is the vacuum step of a blank, which is the same stack with a layer of HfO₂, less this stack's.", "check_against_measurements": "This method missed its check: for six elements, differences between mean shifts were 0.32 V off, where 0.25 was allowed and predicting no change gives 0.44. That supports a large change's direction, and not its size. The other quantities are unchecked. No measured shift was compared for Nb. Measured with Sr alone, in other stacks: the most negative of five caps of unknown dose (Kirsch et al., Applied Physics Letters, 2008), whose shifts were 0.25 to 0.6 V in size (Sivasubramani et al., VLSI Symposium 2007).", "limits": "There is no silicon channel, gate metal or fixed charge, and the layer was put at the interface by hand. The potentials have no explicit long-range electrostatics. PET-MAD's energies favour large dipoles more than r²SCAN's do, so it probably exaggerates differences between layers. The slab's free faces can set its gap. The melt's height is fixed by an assumed volume for each oxide, which the added thickness mostly repeats.", "note": "This is one small glass. Its step scatters from glass to glass by 0.6 to 1.2 V, depending on the layer, so only the mean of many is a prediction. A state's shares are as the DFT code divides it among the atoms, and another division would give other shares.", "zero_of_the_shifts": "The blank only adds HfO₂ to HfO₂, which should shift nothing, yet its vacuum step lies 0.26 ± 0.05 V from that of the stack with no layer, for an unknown cause. So the zero of these shifts is unsure by about that much, and those from the blank were mostly more negative than the measured ones.", "threshold_shift_of_all_cells_V": {"mean": -0.974, "standard_error": 0.083, "cells": 128, "mean_from_the_stack_with_no_layer": -0.709}, "r2SCAN": {"vacuum_step_hafnia_less_silica_eV": -1.078, "slab_gap_eV": 3.942, "highest_filled_state_shares": {"O": 0.95, "Si": 0.03, "Hf": 0.0, "Sr": 0.02, "Nb": 0.0}, "lowest_empty_state_shares": {"O": 0.35, "Si": 0.01, "Hf": 0.05, "Sr": 0.01, "Nb": 0.58}, "threshold_shift_V": -0.514, "largest_force_left_eV_per_angstrom": 0.531, "dopants": {"Nb": {"effective_coordination_number": 3.71, "oxygen_bond_angstrom": 1.847, "share_of_its_oxygens_on_Si": 0.12, "share_of_its_oxygens_on_Hf": 0.62}, "Sr": {"effective_coordination_number": 5.01, "oxygen_bond_angstrom": 2.508, "share_of_its_oxygens_on_Si": 0.6, "share_of_its_oxygens_on_Hf": 0.4}}, "Si_O_Si_bridges": 42, "oxygens_on_one_Si": 11, "O_O_bonds": 0}, "structure_from_the_learned_potentials": {"cell_angstrom": [10.5, 10.5, 29.0], "elements": "O O O Si O Si O Si O O O Si Si O Si O Si O O Si O O O Si Si O O O Si Si O Si O Si O Si O Si O Si O O Si O Si O O O O Si O O O O O O O O O O Si O Si O Si O O O O O Si O O O O O Hf O Hf Hf Hf Hf O O O O Hf O O Hf O O Hf O O Hf O O Hf O O O Hf O O O O Hf O Hf Hf O O O Hf O Hf O Hf O Hf O O Hf O O O O O O O O O O Hf Hf O Hf O Hf O O Hf O Sr Sr Sr O O Nb O Sr Nb O O O Sr O O O Sr O O", "tags": "0001011001011100000101101101110001101010100110110100101011000011010100011111211122112121222222122211211121212212221112121112222121121121221221121111111111111111111", "positions_angstrom": [[5.747, 2.725, 7.478], [1.735, 3.892, 5.51], [0.318, 4.396, 7.656], [6.038, 3.328, 8.945], [6.294, 5.914, 7.338], [6.873, 3.919, 13.101], [1.788, 4.373, 10.022], [0.259, 4.372, 6.029], [9.318, 0.576, 5.248], [8.201, 4.737, 12.52], [5.131, 6.697, 5.242], [1.728, 6.247, 13.139], [0.564, 4.957, 9.208], [0.988, 0.896, 11.95], [8.843, 1.992, 5.908], [10.344, 5.91, 5.626], [7.461, 5.685, 8.44], [9.013, 8.357, 5.888], [1.593, 8.544, 7.612], [6.721, 8.328, 9.749], [6.5, 4.325, 5.287], [6.448, 9.196, 8.347], [1.37, 6.849, 14.557], [5.953, 2.95, 5.889], [0.914, 8.138, 8.974], [5.196, 6.588, 12.484], [3.918, 0.04, 8.475], [9.725, 5.03, 10.219], [9.691, 4.552, 11.785], [4.813, 9.158, 8.507], [9.634, 3.344, 5.418], [9.035, 6.769, 6.09], [1.346, 0.962, 8.28], [10.075, 1.353, 11.416], [7.471, 2.546, 13.79], [6.416, 5.857, 5.709], [2.189, 7.217, 11.967], [2.049, 9.017, 6.129], [6.15, 1.992, 9.883], [10.226, 0.905, 8.311], [7.01, 6.726, 9.609], [4.352, 7.884, 7.581], [3.193, 3.701, 6.238], [0.852, 9.107, 10.144], [4.658, 5.792, 13.74], [0.735, 9.336, 5.272], [0.846, 6.58, 8.966], [4.028, 8.215, 18.21], [9.304, 1.963, 7.477], [7.521, 1.061, 13.095], [8.743, 6.346, 7.662], [9.842, 10.011, 7.584], [0.434, 5.219, 12.657], [4.4, 3.028, 5.325], [7.536, 8.927, 10.914], [3.531, 5.275, 6.719], [4.953, 4.322, 9.466], [8.854, 0.768, 12.289], [7.236, 1.981, 5.573], [2.794, 10.474, 6.237], [9.833, 9.723, 5.984], [7.792, 6.409, 5.134], [5.382, 1.962, 11.31], [6.196, 0.835, 12.193], [3.943, 6.858, 6.345], [9.776, 1.1, 9.842], [7.516, 4.09, 8.757], [4.502, 6.72, 15.117], [2.828, 7.73, 5.532], [3.059, 2.506, 7.36], [2.815, 0.906, 7.59], [3.856, 1.572, 11.422], [9.225, 5.413, 20.049], [1.294, 2.671, 14.873], [9.03, 8.791, 16.429], [0.62, 2.57, 17.986], [0.475, 5.599, 23.435], [2.48, 0.272, 19.514], [7.891, 10.242, 16.04], [2.051, 9.141, 18.384], [2.226, 8.263, 22.33], [7.474, 5.6, 23.435], [0.424, 7.831, 18.199], [7.563, 0.001, 18.023], [7.476, 6.852, 21.852], [5.673, 8.033, 20.219], [9.224, 8.263, 22.333], [2.511, 9.192, 16.385], [7.473, 4.128, 22.047], [5.722, 3.012, 22.337], [0.474, 9.378, 22.048], [9.223, 4.452, 23.862], [7.476, 0.347, 23.441], [7.472, 1.601, 21.86], [9.313, 1.078, 15.716], [0.475, 0.346, 23.442], [5.729, 9.7, 23.863], [2.224, 4.45, 23.865], [9.165, 4.086, 18.441], [4.023, 9.277, 13.979], [7.477, 9.381, 22.044], [5.771, 2.697, 20.231], [7.448, 1.493, 19.648], [5.718, 9.3, 16.346], [5.719, 1.644, 23.814], [9.336, 2.734, 20.106], [2.223, 6.892, 23.803], [0.462, 1.313, 19.703], [5.724, 6.895, 23.805], [3.973, 5.599, 23.433], [5.84, 9.127, 18.498], [3.971, 4.126, 22.045], [9.222, 9.698, 23.866], [9.226, 1.642, 23.814], [0.468, 6.524, 19.808], [0.399, 10.382, 18.192], [2.254, 4.12, 18.597], [2.222, 1.64, 23.816], [7.447, 6.48, 19.733], [5.722, 4.454, 23.859], [3.971, 6.619, 19.674], [9.171, 0.236, 19.952], [7.482, 8.001, 18.414], [2.222, 3.009, 22.34], [0.474, 6.851, 21.85], [3.975, 6.852, 21.85], [2.227, 9.697, 23.86], [3.756, 2.764, 18.126], [9.227, 6.893, 23.807], [7.824, 5.444, 17.95], [0.512, 5.165, 18.183], [0.474, 1.599, 21.858], [2.18, 7.996, 20.123], [2.138, 2.748, 20.202], [9.222, 3.011, 22.339], [4.017, 1.663, 19.747], [3.971, 1.6, 21.858], [5.727, 8.263, 22.331], [5.682, 5.547, 19.656], [3.977, 0.347, 23.441], [3.979, 9.379, 22.047], [9.313, 7.962, 20.22], [9.261, 9.167, 18.592], [0.474, 4.126, 22.048], [5.699, 4.258, 17.538], [6.158, 8.736, 12.724], [10.199, 6.559, 16.094], [2.239, 5.44, 20.137], [5.896, 4.721, 14.182], [4.059, 8.54, 15.594], [5.79, 3.416, 12.012], [2.13, 3.028, 12.216], [0.034, 2.446, 16.081], [7.654, 2.718, 18.126], [3.14, 5.178, 13.353], [3.566, 5.483, 17.992], [3.826, 6.013, 10.432], [9.574, 4.005, 16.248], [5.54, 0.327, 19.454], [7.321, 10.35, 14.153], [2.558, 9.71, 11.758], [10.042, 2.973, 11.759], [4.93, 8.513, 10.054]]}, "structure_after_r2SCAN": {"cell_angstrom": [10.5, 10.5, 29.0], "elements": "O O O Si O Si O Si O O O Si Si O Si O Si O O Si O O O Si Si O O O Si Si O Si O Si O Si O Si O Si O O Si O Si O O O O Si O O O O O O O O O O Si O Si O Si O O O O O Si O O O O O Hf O Hf Hf Hf Hf O O O O Hf O O Hf O O Hf O O Hf O O Hf O O O Hf O O O O Hf O Hf Hf O O O Hf O Hf O Hf O Hf O O Hf O O O O O O O O O O Hf Hf O Hf O Hf O O Hf O Sr Sr Sr O O Nb O Sr Nb O O O Sr O O O Sr O O", "tags": "0001011001011100000101101101110001101010100110110100101011000011010100011111211122112121222222122211211121212212221112121112222121121121221221121111111111111111111", "positions_angstrom": [[5.747, 2.725, 7.478], [1.735, 3.892, 5.51], [0.318, 4.396, 7.656], [6.162, 3.128, 8.995], [6.294, 5.914, 7.338], [7.588, 3.633, 13.096], [2.12, 4.381, 9.733], [0.259, 4.372, 6.029], [9.318, 0.576, 5.248], [8.878, 4.57, 12.66], [5.131, 6.697, 5.242], [2.412, 6.026, 13.05], [0.77, 4.936, 9.142], [1.728, 0.902, 11.48], [8.843, 1.992, 5.908], [10.344, 5.91, 5.626], [7.461, 5.685, 8.44], [9.013, 8.357, 5.888], [1.593, 8.544, 7.612], [6.85, 8.398, 9.548], [6.5, 4.325, 5.287], [6.478, 9.206, 8.131], [2.112, 6.614, 14.483], [5.953, 2.95, 5.889], [1.191, 8.079, 9.052], [5.875, 6.397, 12.38], [3.918, 0.04, 8.475], [10.063, 4.906, 10.283], [10.302, 4.392, 11.817], [4.858, 9.195, 8.436], [9.634, 3.344, 5.418], [9.035, 6.769, 6.09], [1.346, 0.962, 8.28], [10.705, 1.245, 11.326], [8.19, 2.288, 13.84], [6.416, 5.857, 5.709], [2.843, 7.03, 11.887], [2.049, 9.017, 6.129], [6.582, 1.725, 9.706], [10.226, 0.905, 8.311], [6.935, 6.732, 9.568], [4.352, 7.884, 7.581], [3.193, 3.701, 6.238], [1.373, 8.943, 10.283], [5.32, 5.547, 13.604], [0.735, 9.336, 5.272], [0.915, 6.559, 8.917], [5.028, 7.7, 18.146], [9.304, 1.963, 7.477], [8.357, 0.806, 13.149], [8.743, 6.346, 7.662], [9.842, 10.011, 7.584], [1.094, 5.06, 12.567], [4.4, 3.028, 5.325], [7.91, 8.929, 10.518], [3.531, 5.275, 6.719], [5.006, 3.838, 9.802], [9.783, 0.545, 12.467], [7.236, 1.981, 5.573], [2.794, 10.474, 6.237], [9.833, 9.723, 5.984], [7.792, 6.409, 5.134], [6.19, 1.616, 11.295], [7.172, 0.562, 12.073], [3.943, 6.858, 6.345], [9.934, 1.036, 9.892], [7.516, 4.09, 8.757], [5.194, 6.426, 15.007], [2.828, 7.73, 5.532], [3.059, 2.506, 7.36], [2.815, 0.906, 7.59], [4.695, 1.191, 11.579], [10.257, 4.899, 20.032], [2.201, 2.174, 14.809], [9.994, 8.311, 16.362], [1.615, 2.07, 17.968], [1.507, 5.07, 23.407], [3.486, -0.24, 19.504], [8.844, 9.766, 16.008], [3.071, 8.659, 18.357], [3.258, 7.734, 22.302], [8.505, 5.071, 23.407], [1.449, 7.34, 18.144], [8.579, -0.505, 17.998], [8.507, 6.323, 21.823], [6.689, 7.528, 20.179], [10.256, 7.734, 22.305], [3.567, 9.002, 16.386], [8.504, 3.599, 22.019], [6.753, 2.483, 22.309], [1.505, 8.849, 22.019], [10.254, 3.923, 23.834], [8.507, -0.182, 23.413], [8.504, 1.072, 21.831], [10.238, 0.611, 15.683], [1.506, -0.182, 23.413], [6.76, 9.171, 23.834], [3.256, 3.921, 23.837], [10.196, 3.569, 18.436], [5.04, 9.011, 13.925], [8.508, 8.852, 22.016], [6.794, 2.174, 20.195], [8.463, 0.966, 19.628], [6.747, 8.835, 16.309], [6.751, 1.115, 23.786], [10.356, 2.217, 20.09], [3.254, 6.363, 23.775], [1.479, 0.812, 19.676], [6.756, 6.366, 23.777], [5.004, 5.07, 23.405], [6.844, 8.603, 18.457], [5.002, 3.597, 22.017], [10.254, 9.17, 23.837], [10.257, 1.113, 23.786], [1.496, 6.026, 19.772], [1.408, 9.886, 18.177], [3.271, 3.611, 18.576], [3.253, 1.111, 23.788], [8.481, 5.976, 19.707], [6.753, 3.925, 23.831], [4.989, 6.11, 19.636], [10.184, -0.284, 19.93], [8.496, 7.489, 18.374], [3.254, 2.48, 22.312], [1.505, 6.322, 21.822], [5.006, 6.323, 21.822], [3.258, 9.168, 23.832], [4.763, 2.227, 18.107], [10.258, 6.364, 23.779], [8.851, 4.928, 17.94], [1.538, 4.667, 18.168], [1.506, 1.07, 21.83], [3.204, 7.484, 20.087], [3.16, 2.238, 20.179], [10.254, 2.483, 22.311], [5.03, 1.137, 19.73], [5.003, 1.072, 21.83], [6.758, 7.734, 22.303], [6.713, 5.047, 19.65], [5.008, -0.182, 23.412], [5.01, 8.85, 22.019], [10.343, 7.456, 20.175], [10.273, 8.673, 18.546], [1.506, 3.598, 22.02], [6.716, 3.692, 17.595], [7.148, 8.402, 12.618], [11.087, 6.046, 16.106], [3.27, 4.926, 20.114], [6.499, 4.426, 14.044], [5.038, 8.265, 15.533], [6.716, 3.088, 11.861], [3.028, 2.943, 11.488], [1.003, 1.946, 16.048], [8.686, 2.195, 18.114], [3.805, 4.956, 13.179], [4.606, 4.957, 17.978], [4.385, 6.016, 10.311], [10.573, 3.524, 16.245], [6.54, -0.19, 19.393], [8.113, 10.072, 14.166], [3.188, 9.573, 11.873], [10.638, 2.833, 11.712], [5.138, 8.607, 9.984]]}, "run_times": ["melt and quench of 2 cells with the learned potential PET-MAD, 64 runs (163 atoms): 3,030 to 8,620 s each on 4 vCPUs (AMD EPYC, Intel Xeon).", "r²SCAN relaxation, 128 runs (163 atoms): 146 to 1,236 s each on 16 vCPUs (AMD EPYC, Intel Xeon).", "HSE06 single point, 4 runs (163 atoms): 432 to 804 s each on 16 vCPUs (AMD EPYC)."]}